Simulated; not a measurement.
{"conductor": "Ru (hcp)", "space_group": "P6_3/mmc (194)", "shape": "a free-standing (10-10) film with both faces ending in Ru that, as cut, lies 0.78 Å above the next layer", "atoms_in_the_bare_cut's_repeat": "Ru10", "cover_on_the_upper_face": "O", "nominal_thickness_nm_at_r²SCAN's_lattice": 1.17, "series": ["The (10-10) films of Ru (hcp) with both faces ending in Ru that, as cut, lies 0.78 Å above the next layer, with O on the upper face", "Covers on the 1.17 nm (10-10) film of Ru (hcp) with both faces ending in Ru that, as cut, lies 0.78 Å above the next layer"], "about": "The ballistic conductance counts the channels that are open along the current, with the atoms at rest. It's the most that this perfect periodic structure could pass, with ideal contacts, and isn't a resistivity: a real line conducts far less once it's longer than a mean free path, and roughness can scatter its surface's states most.", "method": "Plane-wave PAW DFT in VASP, in r²SCAN, PBEsol and RPBE, at 450 eV, with the datasets O and Ru_pv, about 13 Å of vacuum and no dipole correction. The structure is r²SCAN's, and in PBEsol and RPBE it's scaled evenly to that method's own bulk volume, without being relaxed again. The self-consistent run, which gives the work function, has a Gaussian smearing of 0.06 eV, and k-points that span 60 Å or more. In its fixed potential we took the bands and their slopes at 187 k-points in r²SCAN. Our own script then continued each level linearly across its cell of that mesh, found the chemical potential at 300 K, and averaged the number of open channels over the electrons' energies. The bulk's values are calculated likewise, along the same direction. The nominal thickness is that of a layer that holds the conductor's atoms at the bulk's mean volume for an atom. The adsorption energy is over the bare film and half of a molecule of O2, at 0 K and with no zero-point energy, so a negative one binds. 1 fΩ m² is 10⁻¹⁵ Ω m², and one quantum is 77.5 µS.", "structure_found_by": "It's a flat cut through the crystal. It keeps r²SCAN's bulk lattice along its plane, in the shortest repeat. PBEsol relaxed all its atoms, both as cut and from a shaken start with no symmetry. The shaken one ended no lower, to within 5 meV, so r²SCAN then relaxed the other. Longer repeats and other packings weren't searched, so it needn't be the lowest form, and a real film might reconstruct or break up. One O atom in each repeat was then set on the upper face at 6 places in turn, and the whole film was shaken and relaxed in PBEsol. Those ended up to 0.81 eV apart, and r²SCAN relaxed the lowest, in any symmetry that it nearly had and that cost it no energy. It did the same for the next that was over 0.02 eV higher, and this is the lower of the two. Other coverages, other orders and starts beneath the face weren't tried. The cover has one atom in each repeat of the bare film, or 8.7 per nm². It's perfectly ordered, so it changes the bands but scatters nothing. Its atoms lie 2.7 Å apart, in rows that are 4.3 Å apart and run at 0° to [1-210] and 90° to [0001]. r²SCAN's relaxation has 0.1 eV of smearing, and k-points that span 40 Å or more. With those it also tried a start with parallel moments and one with mixed signs. The cell is 0.017 eV lower with moments, so it was relaxed again with them, and the other methods start from those. Each method's final run also started from larger moments, whose state is taken, with no further relaxation, if it's over 3 meV lower. Another magnetic order may be lower still. The bare film, with which it's compared, is magnetic.", "tests": "Our sums gave free electrons' exact conductance within 1% in one, two and three dimensions, but they can miscount at a node or a small gap, usually upwards, unless the mesh there is very fine. Several metals' bulk conductances are within about 1% of those that a second code, our DFT code, gave by another method, and CoSi's and CuAl2's within 3%. A finer mesh moved most tested bulks' by at most about 1%. In seven films, of Cu, Ru, Mo, NiAl, MoP, CoSi and NbAs, a cutoff of 600 eV, 5 Å more vacuum, denser k-points or a finer mesh for the bands moved r²SCAN's conductance by at most 1.1%, its excess energy by 0.4% and its work function by 0.03 eV (0.7%). ", "lab_check": "The conductance hasn't been checked against measurements. The work functions missed our check, on 24 clean faces of ten elements, in films of 1.5 nm or more, against Derry, Kern and Worth's recommended values (as arXiv:1902.07811 quotes them). On average r²SCAN's were 0.28 eV (5.9%) off, PBEsol's 0.20 eV (4.2%) and RPBE's 0.41 eV (8.7%), mostly too low, where our mark was 5%. Their changes between faces were 38 to 43% off, against a mark of 35%, though about 89% had the right sign.", "doubts": ["Some of these results are doubtful; see the notes after them."], "results": {"r²SCAN": {"ballistic_conductance_along": {"[1-210]": {"in_quanta_of_2e2_over_h_per_nm_of_width": 18.5, "per_area_of_the_cross_section_per_fOhm_m2": 1.22, "the_bulk's_per_fOhm_m2": 1.46, "over_the_bulk's": 0.84, "over_the_bare_film's": 0.89, "quanta_with_the_chemical_potential_shifted_by_eV": {"-0.2": 18.1, "-0.1": 18.0, "+0.1": 19.2, "+0.2": 20.1}, "percent_in_the_up_spin": 51, "conductivity_over_the_bulk's_if_all_states_had_one_lifetime": 0.627}, "[0001]": {"in_quanta_of_2e2_over_h_per_nm_of_width": 12.4, "per_area_of_the_cross_section_per_fOhm_m2": 0.819, "the_bulk's_per_fOhm_m2": 1.68, "over_the_bulk's": 0.487, "over_the_bare_film's": 0.763, "quanta_with_the_chemical_potential_shifted_by_eV": {"-0.2": 13.1, "-0.1": 13.6, "+0.1": 12.1, "+0.2": 12.3}, "percent_in_the_up_spin": 51, "conductivity_over_the_bulk's_if_all_states_had_one_lifetime": 0.244}}, "density_of_states_at_the_chemical_potential_per_eV_and_atom_of_the_conductor": 0.938, "the_bulk's_density_of_states": 0.771, "mean_of_the_two_faces'_work_functions_eV": 5.29, "adsorption_energy_eV_per_atom": -2.63, "moments_in_the_atoms'_spheres_muB": {"least": -0.02, "most": 0.42, "sum": 0.45}}, "PBEsol": {"lengths_scaled_by": 0.9942, "ballistic_conductance_along": {"[1-210]": {"in_quanta_of_2e2_over_h_per_nm_of_width": 18.3, "per_area_of_the_cross_section_per_fOhm_m2": 1.22, "the_bulk's_per_fOhm_m2": 1.47, "over_the_bulk's": 0.828, "over_the_bare_film's": 0.87, "quanta_with_the_chemical_potential_shifted_by_eV": {"-0.2": 18.1, "-0.1": 18.3, "+0.1": 19.0, "+0.2": 20.3}, "percent_in_the_up_spin": 50, "conductivity_over_the_bulk's_if_all_states_had_one_lifetime": 0.597}, "[0001]": {"in_quanta_of_2e2_over_h_per_nm_of_width": 12.6, "per_area_of_the_cross_section_per_fOhm_m2": 0.838, "the_bulk's_per_fOhm_m2": 1.69, "over_the_bulk's": 0.495, "over_the_bare_film's": 0.733, "quanta_with_the_chemical_potential_shifted_by_eV": {"-0.2": 12.9, "-0.1": 13.7, "+0.1": 12.6, "+0.2": 13.0}, "percent_in_the_up_spin": 52, "conductivity_over_the_bulk's_if_all_states_had_one_lifetime": 0.246}}, "density_of_states_at_the_chemical_potential_per_eV_and_atom_of_the_conductor": 1.0, "the_bulk's_density_of_states": 0.777, "mean_of_the_two_faces'_work_functions_eV": 5.32, "adsorption_energy_eV_per_atom": -2.76, "moments_in_the_atoms'_spheres_muB": {"least": 0.0, "most": 0.14, "sum": 0.17}}, "RPBE": {"lengths_scaled_by": 1.0099, "ballistic_conductance_along": {"[1-210]": {"in_quanta_of_2e2_over_h_per_nm_of_width": 18.0, "per_area_of_the_cross_section_per_fOhm_m2": 1.18, "the_bulk's_per_fOhm_m2": 1.43, "over_the_bulk's": 0.819, "over_the_bare_film's": 0.879, "quanta_with_the_chemical_potential_shifted_by_eV": {"-0.2": 17.7, "-0.1": 17.9, "+0.1": 19.0, "+0.2": 19.9}, "percent_in_the_up_spin": 50, "conductivity_over_the_bulk's_if_all_states_had_one_lifetime": 0.593}, "[0001]": {"in_quanta_of_2e2_over_h_per_nm_of_width": 12.3, "per_area_of_the_cross_section_per_fOhm_m2": 0.808, "the_bulk's_per_fOhm_m2": 1.65, "over_the_bulk's": 0.49, "over_the_bare_film's": 0.739, "quanta_with_the_chemical_potential_shifted_by_eV": {"-0.2": 12.4, "-0.1": 13.7, "+0.1": 12.2, "+0.2": 12.7}, "percent_in_the_up_spin": 52, "conductivity_over_the_bulk's_if_all_states_had_one_lifetime": 0.245}}, "density_of_states_at_the_chemical_potential_per_eV_and_atom_of_the_conductor": 1.05, "the_bulk's_density_of_states": 0.845, "mean_of_the_two_faces'_work_functions_eV": 5.1, "adsorption_energy_eV_per_atom": -2.22, "moments_in_the_atoms'_spheres_muB": {"least": -0.01, "most": 0.24, "sum": 0.29}}}, "agreement_on_the_conductance_per_area": {"[1-210]": {"range_across_methods_as_percent_of_their_mean": 4, "it_is": "below the bulk's in every method"}, "[0001]": {"range_across_methods_as_percent_of_their_mean": 4, "it_is": "below the bulk's in every method"}}, "inside_the_film": {"about": "In r²SCAN. The shares of the conductance along [1-210] weigh each state by its projections on the atoms' spheres, which favour d orbitals.", "layers": 10, "spacings_of_the_top_layers_in_the_bulk_and_here_A": [[0.782, 0.751], [1.564, 1.579], [0.782, 0.74]], "the_cover": {"atoms_per_nm2": 8.7, "height_over_the_conductor's_highest_atom_A": 0.97, "bonds_within_1.25_times_its_shortest_A": {"Ru": [2.0, 2.0, 2.01]}, "percent_of_the_conductance": 2.1}, "percent_of_the_conductance_by_layer_from_the_top": [["Ru", 12.8], ["Ru", 10.1], ["Ru", 10.9], ["Ru", 8.6], ["Ru", 8.1], ["Ru", 8.4], ["Ru", 7.7], ["Ru", 9.6], ["Ru", 10.1], ["Ru", 11.4]]}, "structure_in_r²SCAN": {"repeat_A": [[2.7086, 0.0, 0.0], [0.0, 4.2646, 0.0]], "currents'_directions": {"[1-210]": [1.0, 0.0, 0.0], "[0001]": [0.0, 1.0, 0.0]}, "atoms_A": [["Ru", 1.297, 5.352, 7.623], ["Ru", -0.057, 3.224, 8.305], ["Ru", -0.057, 5.368, 9.853], ["Ru", 1.297, 3.229, 10.627], ["Ru", 1.297, 5.36, 12.211], ["Ru", -0.057, 3.232, 12.987], ["Ru", -0.057, 5.356, 14.575], ["Ru", 1.297, 3.222, 15.315], ["Ru", 1.297, 5.388, 16.894], ["Ru", -0.057, 3.228, 17.645], ["O", 1.297, 0.069, 18.61]], "their_moments_muB": [0.41, 0.02, 0.02, 0.0, -0.01, 0.01, 0.01, 0.0, -0.01, 0.0, 0.0]}, "notes_on_the_results": {"doubts": ["It has moments in r²SCAN, unlike the bulk in these runs. r²SCAN tends to overestimate a metal's moments, so they may be too large or spurious.", "The methods differ by over half on the largest moment, which is part of their spread."]}, "run_times": ["r²SCAN relaxation of a bulk crystal, in VASP, 2 runs (2 atoms): 24 to 67 s each on 16 vCPUs (AMD EPYC).", "r²SCAN bands of a bulk crystal, in VASP (2 atoms): 178 s on 16 vCPUs (AMD EPYC).", "PBEsol relaxation of a bulk crystal, in VASP, 2 runs (2 atoms): 9 to 29 s each on 16 vCPUs (AMD EPYC).", "PBEsol bands of a bulk crystal, in VASP (2 atoms): 74 s on 16 vCPUs (AMD EPYC).", "RPBE relaxation of a bulk crystal, in VASP, 2 runs (2 atoms): 18 to 44 s each on 16 vCPUs (AMD EPYC, Intel Xeon).", "RPBE bands of a bulk crystal, in VASP (2 atoms): 67 s on 16 vCPUs (AMD EPYC).", "PBEsol relaxation of a film, in VASP, 10 runs (10 to 11 atoms): 72 to 2,379 s each on 16 vCPUs (AMD EPYC, Intel Xeon).", "r²SCAN relaxation of a film, in VASP, 6 runs (10 to 11 atoms): 738 to 1,358 s each on 16 vCPUs (AMD EPYC, Intel Xeon).", "r²SCAN single point of a film, in VASP, 9 runs (10 to 11 atoms): 731 to 2,077 s each on 16 vCPUs (AMD EPYC, Intel Xeon).", "r²SCAN bands of a film, in VASP, 2 runs (10 to 11 atoms): 3,198 to 5,589 s each on 16 vCPUs (AMD EPYC).", "r²SCAN single point of a bulk crystal, in VASP (2 atoms): 294 s on 16 vCPUs (AMD EPYC).", "PBEsol bands of a film, in VASP, 2 runs (10 to 11 atoms): 1,174 to 1,312 s each on 16 vCPUs (Intel Xeon).", "PBEsol single point of a film, in VASP, 3 runs (10 to 11 atoms): 499 to 795 s each on 16 vCPUs (AMD EPYC).", "PBEsol single point of a bulk crystal, in VASP (2 atoms): 55 s on 16 vCPUs (AMD EPYC).", "RPBE bands of a film, in VASP, 2 runs (10 to 11 atoms): 1,392 to 1,582 s each on 16 vCPUs (Intel Xeon).", "RPBE single point of a film, in VASP, 3 runs (10 to 11 atoms): 476 to 846 s each on 16 vCPUs (AMD EPYC, Intel Xeon).", "RPBE single point of a bulk crystal, in VASP (2 atoms): 94 s on 16 vCPUs (AMD EPYC).", "r²SCAN relaxation of a molecule, in VASP, 2 runs (2 atoms): 24 to 63 s each on 16 vCPUs (AMD EPYC).", "r²SCAN single point of a molecule, in VASP (2 atoms): 34 s on 16 vCPUs (AMD EPYC).", "PBEsol relaxation of a molecule, in VASP, 2 runs (2 atoms): 14 to 30 s each on 16 vCPUs (AMD EPYC).", "PBEsol single point of a molecule, in VASP (2 atoms): 14 s on 16 vCPUs (AMD EPYC).", "RPBE relaxation of a molecule, in VASP, 2 runs (2 atoms): 17 to 28 s each on 16 vCPUs (AMD EPYC).", "RPBE single point of a molecule, in VASP (2 atoms): 13 s on 16 vCPUs (AMD EPYC)."]}